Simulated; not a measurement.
{"formula": "Ca2RuB10", "space_group": "Pbam", "property": "Mössbauer parameters", "of": {"nucleus": "99Ru"}, "method": {"name": "r²SCAN", "program": "dft", "known_error": "In our tests its isomer shifts missed 11 measured ones by 0.06 mm/s on average, of a range of 1.9."}, "notes": ["The parameters are for atoms at rest. Velocities are for the γ ray of 89.4 keV. The coupling is eQVzz, for the excited level's tabulated quadrupole moment Q of +231 mb (Stone, IAEA, INDC(NDS)-0833, 2021).", "The hyperfine field rests on the calculated magnetic order, leaves out its orbital and dipolar parts, which can be as large, and isn't given as a value. In our tests on two oxides, with parallel spins, it was 0.9 and 2.9 times the measured one.", "The isomer shift is against Ru metal, from the density at the nucleus by a straight line that is fitted to the measured shifts of 11 sites. Four of those are complex ions, which we calculated in salts of our own choice. We haven't compared this nucleus's calculated couplings with measured ones.", "The gradients are those of the magnetic state, whose order, uneven filling of the orbitals or slight distortion can give a site a gradient or an asymmetry that the structure's symmetry forbids.", "The remaining notes are on the crystal's structure and ground state.", "r²SCAN can give a metal moments that are too large, or that the real one lacks, and can choose the wrong order."], "caution": "The crystal's structure or ground state is in some doubt; see the notes after the results.", "values": {"sites": {"Ru": {"isomer_shift_mm_per_s": -0.02, "quadrupole_coupling_mm_per_s": -1.74, "Vzz_1e21_V_per_m2": -22.4, "asymmetry": 0.25, "Vzz_axis": "at 27° to its shortest bond (to B)", "contact_hyperfine_field_T": null}}}, "structure": {"cell": {"a": 5.698, "b": 11.454, "c": 4.191}, "sites": [["Ca", "4g", 0.2055, 0.3633, 0], ["Ru", "2b", 0, 0, 0.5], ["B", "4h", 0.0524, 0.1913, 0.5], ["B", "4h", 0.1178, 0.5445, 0.5], ["B", "4h", 0.1415, 0.698, 0.5], ["B", "8i", 0.2169, 0.119, 0.1982]], "relaxed_in": "r²SCAN", "starting_structure": "a calculated one from the Alexandria database"}, "ground_state": {"method": "r²SCAN", "program": "dft", "energy_above_hull_meV_per_atom": 104, "magnetic_order": "antiferromagnetic"}, "notes_on_the_results": {"notes": ["At Ru the calculation gives a contact hyperfine field of size 3.3 T.", "By Löwdin's projections, Ru's d orbitals hold 7.11 electrons, and dxy + dx²−y² − (dxz + dyz)/2 − dz² is +0.02, with z along the axis of Vzz. These counts move charge from anions to cations, so they compare only between sites with like neighbours, and to about 0.03 electron. A positive imbalance makes Vzz more positive, but uneven p orbitals, which aren't counted, often outweigh it.", "The remaining notes are on the crystal's structure and ground state.", "The ground state leaves out spin–orbit coupling, which is strong on Ru, and can change or remove the moments, and with them the order and any gap."]}, "run_times": {"this_property": ["r²SCAN single point with electric field gradients, 2 runs (52 atoms, spin-polarised): 35 s (96 k-points) and 68 s (192 k-points) on 16 vCPUs (AMD EPYC).", "r²SCAN single point (52 atoms, 180 k-points, spin-polarised): 1.7 min on 16 vCPUs (AMD EPYC).", "Together these used 55 vCPU-minutes."]}}